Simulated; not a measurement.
{"formula": "GeIrSe", "space_group": "P2_1", "property": "lattice thermal conductivity", "of": {"temperature_K": 600}, "method": {"name": "the phonons' Boltzmann equation with three-phonon, four-phonon and isotope scattering, and wave-like tunnelling between branches, on forces from r²SCAN", "program": "The DFT code, phono3py 4.13 and FourPhonon 1.3, with our own scripts for the force constants", "known_error": "In our test of r²SCAN near 300 K on 44 crystals that are bonded in three dimensions, it lay typically 13% above single crystals' measured values and 50% above polycrystals', and one in ten was off by a factor of 2."}, "notes": ["The crystal is taken as perfectly ordered, and any mixing of its elements on one kind of site, as in a solid solution, would usually lower the conductivity, and greatly if their masses differ widely.", "The conductivity is a mean over directions, for the perfect lattice as it is at 0 K, whether or not that survives to this temperature.", "The force constants were fitted to the forces in 142 randomly displaced supercells, with Born charges found by perturbation theory with r²SCAN.", "The strongest bonds set the cubic forces' share, which says little of a loosely held atom.", "The carriers' medians are weighted by the heat that each mode carries, and that of the free path needn't be the product of the other two. These medians follow whichever modes still carry the heat, so more scattering can raise them.", "Branches are counted from the lowest at each wavevector.", "The phonons' mesh has 729 wavevectors, and a listed mode's share of the heat is that of all its equivalent wavevectors together. The modes nearest Γ also stand for the longer waves that the mesh misses, so their shares, and those of the lowest frequencies, depend on the mesh.", "Tunnelling between branches is in the conductivity, and is left out of the shares of the heat and of the medians.", "The grains' walls are taken to scatter every phonon. The values by axis within one grain include tunnelling.", "An element's sites are numbered in the order in which the structure lists them.", "Wavevectors q are in the reciprocal axes of the conventional cell.", "The values leave out spin–orbit coupling.", "The remaining notes are on the crystal's structure and ground state.", "With spin–orbit coupling a gap in r²SCAN is usually too narrow, so it needn't be nearer the real one than the gap without."], "values": {"conductivity_W_per_m_K": 8.6, "conductivity_by_axis_W_per_m_K": {"a": 8.2, "b": 8.8, "c": 8.8}, "isotopically_pure_conductivity_W_per_m_K": 8.8, "conductivity_in_100_nm_grains_W_per_m_K": 5.3, "conductivity_by_axis_within_one_100_nm_grain_W_per_m_K": {"a": 5.0, "b": 5.5, "c": 5.3}, "frequency_below_which_heat_is_carried_in_100_nm_grains_cm-1": {"50%": 78, "90%": 137}, "percent_of_heat_by_the_lowest_three_branches_in_100_nm_grains": 70, "lattice_thermal_diffusivity_mm2_per_s": 3.8, "isochoric_heat_capacity_MJ_per_m3_K": 2.25, "heat_carriers": {"median_free_path_nm": 47, "median_speed_km_per_s": 2.7, "median_lifetime_ps": 16, "percent_of_heat_capacity_that_carries_half_the_heat": 1.5}, "frequency_below_which_heat_is_carried_cm-1": {"50%": 65, "90%": 120}, "percent_of_heat_by_frequency_cm-1": {"0 to 20": 7, "20 to 40": 21, "40 to 60": 18, "60 to 80": 20, "80 to 100": 16, "100 to 120": 8, "120 to 140": 4, "140 to 160": 3, "over 160": 3}, "percent_of_heat_by_branch": {"1": 32, "2": 22, "3": 25, "4": 4, "5": 3, "6": 2, "7 to 36": 11}, "modes_that_carry_the_most_heat": [{"branch": 1, "at": "q = (0, 1/9, 0)", "equivalent_wavevectors": 2, "frequency_cm-1": 15, "speed_km_per_s": 2.6, "lifetime_ps": 290, "percent_of_heat": 2.1}, {"branch": 3, "at": "q = (1/9, 0, −1/9)", "equivalent_wavevectors": 2, "frequency_cm-1": 34, "speed_km_per_s": 4.7, "lifetime_ps": 80, "percent_of_heat": 2.1}, {"branch": 3, "at": "q = (0, 0, 1/9)", "equivalent_wavevectors": 2, "frequency_cm-1": 33, "speed_km_per_s": 5.1, "lifetime_ps": 62, "percent_of_heat": 1.8}, {"branch": 3, "at": "q = (0, 1/9, 0)", "equivalent_wavevectors": 2, "frequency_cm-1": 33, "speed_km_per_s": 5.3, "lifetime_ps": 48, "percent_of_heat": 1.5}, {"branch": 3, "at": "q = (0, 1/9, 1/9)", "equivalent_wavevectors": 4, "frequency_cm-1": 45, "speed_km_per_s": 5.0, "lifetime_ps": 30, "percent_of_heat": 1.4}, {"branch": 1, "at": "q = (1/9, 0, 0)", "equivalent_wavevectors": 2, "frequency_cm-1": 17, "speed_km_per_s": 2.7, "lifetime_ps": 150, "percent_of_heat": 1.3}, {"branch": 1, "at": "q = (1/9, 1/9, 0)", "equivalent_wavevectors": 4, "frequency_cm-1": 25, "speed_km_per_s": 3.0, "lifetime_ps": 71, "percent_of_heat": 1.2}, {"branch": 3, "at": "q = (1/9, 1/9, 0)", "equivalent_wavevectors": 4, "frequency_cm-1": 44, "speed_km_per_s": 4.8, "lifetime_ps": 28, "percent_of_heat": 1.2}], "heat_capacity_weighted_anharmonic_linewidth_percent_of_frequency": 0.71, "cubic_forces_at_classical_thermal_displacements_percent_of_harmonic": 18, "four_phonon_percent_of_heat_carrying_phonons_scattering": 4, "tunnelling_percent_of_conductivity": 1}, "structure": {"cell": {"a": 6.167, "b": 6.13, "c": 6.267, "beta": 113.92}, "sites": [["Ge", "2a", 0.1481, 0, 0.1285], ["Ge", "2a", 0.345, 0.494, 0.4279], ["Ir", "2a", 0.2708, 0.139, 0.5432], ["Ir", "2a", 0.2771, 0.64, 0.0442], ["Se", "2a", 0.1539, 0.7529, 0.6243], ["Se", "2a", 0.3368, 0.2591, 0.9382]], "relaxed_in": "r²SCAN", "starting_structure": "a calculated one from the Alexandria database"}, "ground_state": {"method": "r²SCAN", "program": "dft", "energy_above_hull_meV_per_atom": 43, "magnetic_order": "none"}, "notes_on_the_results": {"notes": ["The conductivity would be 4% higher without four-phonon scattering, and unchanged in the relaxation-time approximation.", "Our own correction for the longest sound waves, which phono3py's mesh samples poorly, gives 11% of the conductivity.", "By the fitted force constants, the lowest optical mode at Γ is 99 cm⁻¹, moving the atoms mostly along a, with 51% of its kinetic energy on Ir (26% on Ir1 and 25% on Ir2), 25% on Ge (15% on Ge2) and 24% on Se (14% on Se2 and 10% on Se1); and the lowest mode of the waves that double the cell, at q = (1/2, 0, 0), is 65 cm⁻¹, moving the atoms mostly along c, with 57% of its kinetic energy on Ir (29% on Ir1 and 27% on Ir2), 22% on Se (12% on Se2) and 21% on Ge (14% on Ge2). A mode can be low because its atoms are heavy, so these shares needn't show which atom is held most loosely.", "A separate calculation of its harmonic spectrum, by frozen waves, found no imaginary mode at its own wavevectors.", "The remaining notes are on the crystal's structure and ground state.", "The crystal lies 43 meV per atom above another structure of this formula, one built by analogy with a form of IrGeAs, in space group P2_1/c.", "At its size, the gap in r²SCAN is typically 20 to 40% too narrow, by our tests, and can be under half the real one."]}, "run_times": {"this_property": ["Drawing of randomly displaced supercells: 2 s on 4 vCPUs (AMD EPYC).", "r²SCAN single point, 116 runs: from 14 s (60 atoms, 6 k-points) to 70 s (60 atoms, 16 k-points) on 16 vCPUs (Intel Xeon), summing to 51 min.", "r²SCAN single point, 30 runs: from 29 s (36 atoms, 2×2×2 k-mesh) to 55 s (48 atoms, 6 k-points) on 4 vCPUs (Intel Xeon), summing to 21 min.", "r²SCAN DFPT permittivity and Born charges with their ground state (12 atoms, 5×5×5 k-mesh, further k-points of its own for the field's response): 2.0 min on 16 vCPUs (Intel Xeon).", "phono3py and FourPhonon, phonon Boltzmann transport with three-phonon scattering and randomly sampled four-phonon processes, after a fit of force constants to given forces (12 atoms, 729 three-phonon q-points): 9.3 min on 16 vCPUs (AMD EPYC).", "Together these used 18 vCPU-hours."]}}